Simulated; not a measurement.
{"formula": "ZnFe2O4", "space_group": "Fd-3m", "property": "the gap and the moments in HISS, a hybrid with two range separations", "method": {"name": "a middle-range hybrid, starting from the crystal as relaxed in r²SCAN+U (U = 2.5 eV on Fe)", "program": "dft", "run_in": "HISS", "in_general": "HISS has exact exchange only at middle range (Lucero et al., 2012). Spin–orbit coupling and zero-point motion are left out. Allowing for those, in our tests it usually beat HSE06 in main-group semiconductors above 1.5 eV (tetrahedral ones mostly within 0.3), copper and silver halides, and wide-gap ionic crystals, though there it stays too narrow. Narrower gaps were too wide, and transition-metal oxides' by up to 3 eV. The DFT code gives the levels and the moments, and our own scripts find the band edges among them.", "caveats": ["The authors of HISS fitted its three parameters partly to the band gaps of a small set of solids, and this crystal may have been among them."]}, "notes": ["The DFT code calculated the crystal as relaxed in r²SCAN+U, with no atom moved and in its magnetic order, in HISS, which has exact exchange only at middle range, on PBE: at most 36%, where two electrons are 0.8 Å apart, and none where they meet or are far apart."], "structure": {"origin_choice": 2, "cell": {"a": 8.449}, "sites": [["Zn", "8a", 0.125, 0.125, 0.125], ["Fe", "16d", 0.5, 0.5, 0.5], ["O", "32e", 0.26, 0.26, 0.26]], "relaxed_in": "r²SCAN+U (U = 2.5 eV on Fe)", "starting_structure": "a measured one from the Crystallography Open Database"}, "values": {"band_gap_by_HISS_in_eV": 3.83, "excess_of_the_least_direct_gap_over_the_band_gap_by_HISS_in_eV": 0.02}, "notes_on_the_results": {"notes": ["Band gap (HISS): 3.83 eV, indirect. The least direct gap is 3.85 eV. That is in the zone of the magnetic cell, which is twice as large as the crystal's primitive cell and folds its bands. r²SCAN+U's own gap is 1.89 eV, and its least direct gap is 1.91 eV.", "Moments in HISS: Fe 4.12 (4.01 before), O 0.09 to 0.27 (0.10 to 0.28 before) μB, with a net moment of 0.00 μB per formula unit."]}, "run_times": {"this_calculation": ["HISS single point with band energies (28 atoms, 32 k-points, bands at 2 k-points, spin-polarised): 5.0 min on 16 vCPUs (Intel Xeon)."]}}